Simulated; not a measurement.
{"formula": "K8I3Br4Cl", "space_group": "R-3m", "property": "electric field gradients and quadrupole couplings", "method": {"name": "r²SCAN+rVV10", "program": "dft", "known_error": "In our tests on 74 crystals, 83 quadrupole couplings of various elements lay typically 10% from the measured ones, and within 25% four times in five, though small ones can be far off."}, "notes": ["The gradients are for atoms at rest. Vzz is the tensor's principal value of largest size. A coupling is the size of eQVzz/h, for the isotope's tabulated quadrupole moment Q (Stone, IAEA, INDC(NDS)-0833, 2021). A site's number counts its element's sites in the structure's order.", "Spin–orbit coupling is left out, which can move the gradients at and beside I. In our tests it moved some heavy elements' by next to nothing, and Bi's in Bi₂Se₃ by over half.", "The remaining notes are on the crystal's structure and ground state.", "The gap of a halide in r²SCAN+rVV10 is typically 25 to 35% too narrow, by our tests.", "With spin–orbit coupling a gap in r²SCAN+rVV10 is usually too narrow, so it needn't be nearer the real one than the gap without."], "values": {"sites": {"K1": {"Vzz_1e21_V_per_m2": 0.089, "asymmetry": 0.0, "isotope": "39K", "quadrupole_coupling_size_MHz": 0.129, "highest_NQR_line_MHz": 0.065}, "K2": {"Vzz_1e21_V_per_m2": 0.37, "asymmetry": 0.22, "isotope": "39K", "quadrupole_coupling_size_MHz": 0.541, "highest_NQR_line_MHz": 0.273}, "I": {"Vzz_1e21_V_per_m2": -2.69, "asymmetry": 0.26, "isotope": "127I", "quadrupole_coupling_size_MHz": 44.7, "highest_NQR_line_MHz": 13.2}, "Br1": {"Vzz_1e21_V_per_m2": -1.9, "asymmetry": 0.0, "isotope": "79Br", "quadrupole_coupling_size_MHz": 14.2, "highest_NQR_line_MHz": 7.09}, "Br2": {"Vzz_1e21_V_per_m2": 1.68, "asymmetry": 0.31, "isotope": "79Br", "quadrupole_coupling_size_MHz": 12.5, "highest_NQR_line_MHz": 6.36}, "Cl": {"Vzz_1e21_V_per_m2": 0.86, "asymmetry": 0.0, "Vzz_axis": "along c", "isotope": "35Cl", "quadrupole_coupling_size_MHz": 1.71, "highest_NQR_line_MHz": 0.853}}}, "structure": {"cell": {"a": 9.461, "c": 23.163}, "sites": [["K", "6c", 0, 0, 0.2563], ["K", "18h", 0.16, 0.84, 0.5859], ["I", "9d", 0.5, 0, 0.5], ["Br", "3a", 0, 0, 0], ["Br", "9e", 0.5, 0, 0], ["Cl", "3b", 0, 0, 0.5]], "relaxed_in": "r²SCAN+rVV10", "starting_structure": "a calculated one from the Alexandria database"}, "ground_state": {"method": "r²SCAN+rVV10", "program": "dft", "energy_above_hull_meV_per_atom": 16, "magnetic_order": "none"}, "notes_on_the_results": {"notes": ["By Löwdin's projections, Cl's p orbital along the axis of Vzz holds 1.93 electrons, and the two across it 1.94 each on average. These counts move charge from anions to cations, so they compare only between sites with like neighbours, and to about 0.03 electron. In our tests an imbalance of under 0.2 electron followed the gradient poorly."]}, "run_times": {"this_property": ["r²SCAN+rVV10 single point with electric field gradients (16 atoms, 4×4×4 k-mesh): 28 s on 4 vCPUs (Intel Xeon).", "r²SCAN+rVV10 single point (16 atoms, 4×4×4 k-mesh): 41 s on 4 vCPUs (Intel Xeon).", "Together these used 4.6 vCPU-minutes."]}}